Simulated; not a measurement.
{"formula": "RbAu3S2", "space_group": "P-3m1", "property": "band gap under pressure", "method": {"name": "r²SCAN+rVV10, from cells of slightly less and more volume with the shape and atoms relaxed, at 0 K", "program": "dft", "known_error": "In our tests of r²SCAN on nine mostly stiff crystals without moments, the gap's dE/d ln V was on average 1.0 eV from the measured one and its dE/dP 7 meV per GPa, though a soft crystal's error per GPa can be many times that."}, "notes": ["The slopes leave out spin–orbit coupling, which can change them.", "The remaining notes are on the crystal's structure and ground state.", "The gap in r²SCAN+rVV10 is typically 20 to 30% too narrow, by our tests.", "With spin–orbit coupling a gap in r²SCAN+rVV10 is usually too narrow, so it needn't be nearer the real one than the gap without."], "structure": {"cell": {"a": 6.069, "c": 4.962}, "sites": [["Rb", "1a", 0, 0, 0], ["Au", "3f", 0.5, 0, 0.5], ["S", "2d", "1/3", "2/3", 0.1882]], "relaxed_in": "r²SCAN+rVV10", "starting_structure": "a calculated one, made by putting other elements into a structure from the Materials Project or the Crystallography Open Database and relaxing it with the learned potential PET-OMat"}, "values": {"gap_slope_with_pressure_meV_per_GPa": -169, "gap_slope_with_log_volume_eV": 3.31, "least_direct_gap_slope_with_log_volume_eV": 4.21, "hydrostatic_bulk_modulus_GPa": 19.7}, "ground_state": {"method": "r²SCAN+rVV10", "program": "dft", "energy_above_hull_meV_per_atom": 0, "band_gap_eV": 1.84, "band_gap_with_spin_orbit_eV": 1.67, "magnetic_order": "none"}, "notes_on_the_results": {"notes": ["With 2% less and more volume (steps of 0.02 in ln V), and the shape and atoms relaxed, the pressure changes by +0.43 and −0.36 GPa, which is a bulk modulus of 19.7 GPa. Each 1% of volume changes a by 0.24% and c by 0.53%.", "The r²SCAN+rVV10 gap changes by −67 meV when squeezed and by +66 meV when stretched, so dE/d ln V is 3.31 eV and dE/dP is −168.6 meV per GPa.", "The least direct gap changes by −85 meV when squeezed and by +83 meV when stretched, so its dE/d ln V is 4.21 eV and its dE/dP is −214.2 meV per GPa."]}, "run_times": {"this_property": ["r²SCAN+rVV10 relaxation in a fixed cell, 5 runs (6 atoms, 252 k-points): from 4 s (1 step) to 8 s (2 steps) on 16 vCPUs (Intel Xeon), summing to 31 s.", "r²SCAN+rVV10 single point with band energies, 3 runs (6 atoms, 80 k-points, bands at 51 k-points): 10 to 13 s each on 4 vCPUs (Intel Xeon), summing to 35 s.", "Together these used 11 vCPU-minutes."]}}